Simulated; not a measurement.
{"formula": "CaCu8As4", "space_group": "I4/m", "property": "optical response and colour of a metal", "method": {"name": "r²SCAN", "program": "dft", "known_error": "In our tests on 21 metals, its reflectance near 633 nm missed the measured one by 4 percentage points in the median, but by 19 to 28 in copper, TiN and AuAl₂, and in an earlier test by 38 in VN."}, "notes": ["The spectrum is that of independent particles, without local fields or spin–orbit coupling. The free electrons' damping isn't calculated, but taken as 0.1 eV. The transitions between bands are smeared by 0.1 eV, and their lifetimes, which would smooth peaks and dips, are left out.", "A reflectance is a flat surface's at normal incidence, and the colour is that of its mirror reflection in daylight. They and ε are means over polarisations. The film is free-standing and has that mean ε, and the sunlight is AM1.5G. The sphere is far smaller than the wavelength, and a value for a range is a mean over photon energy. The dip is the lowest clear local minimum from 390 to 750 nm, and its place is only rough.", "r²SCAN puts the filled d bands of Cu too high, so any transitions from them begin too low, in a true metal by some tenths of an eV.", "The lowest plasmon is taken as the first energy at which ε₁ rises through zero with an ε₂ under 2, or under 5 if that zero is sharp. The strongest peak of energy loss can lie far higher. Over 8 eV ε₁ often grazes zero, so the plasmon can be many eV wide, and another zero could have counted. Its energy hasn't been tested against measurement."], "values": {"unscreened_plasma_energy_of_free_electrons_eV": 3.4, "least_unscreened_plasma_energy_over_polarisations_eV": 2.57, "polarisation_of_plasmon_and_onset": "along c", "lowest_plasmon_eV": 16.33, "interband_onset_eV": null, "reflectance_percent": {"450 nm": 45, "550 nm": 46, "633 nm": 44, "650 nm": 43}, "permittivity_at_633_nm": {"ε1": 8.6, "ε2": 16}, "dip_in_reflectance": {"wavelength_nm": 670, "reflectance_percent": 42}, "interband_ε2": {"0.5 eV": 48, "0.75 eV": 18, "1 eV": 13, "1.25 eV": 15, "1.5 eV": 16, "2 eV": 17, "3 eV": 13, "5 eV": 7.5}, "colour_CIELAB": {"L*": 74, "a*": -2, "b*": 1, "C*": 2}, "sunlight_absorbed_by_an_opaque_piece_percent": 51, "daylight_through_a_10_nm_film_percent": 27, "width_of_hyperbolic_range_eV": 0.0, "absorption_of_a_small_sphere_in_water_um2_per_um3": {"400 to 700 nm": 14, "700 to 1350 nm": 7.8}, "mean_interband_ε2_from_800_to_2500_nm": 19}, "structure": {"cell": {"a": 10.251, "c": 3.847}, "sites": [["Ca", "2a", 0, 0, 0], ["Cu", "8h", 0.0276, 0.3741, 0], ["Cu", "8h", 0.205, 0.6825, 0], ["As", "8h", 0.2576, 0.4368, 0]], "relaxed_in": "r²SCAN", "starting_structure": "a guess, made by putting other elements into another crystal's structure, and relaxing or resizing it with learned potentials"}, "ground_state": {"method": "r²SCAN", "program": "dft", "energy_above_hull_meV_per_atom": 22, "magnetic_order": "none"}, "notes_on_the_results": {"notes": ["The free electrons' plasma energy is 3.40 eV (2.6 across c and 4.6 along c). The plasmon is given for light polarised along c, where the crystal conducts best. That polarisation's ε₁ first rises through zero at 1.32 eV, but with an ε₂ of 5.7 that is too damped to count as a plasmon. The lowest zero that is sharp, or has little loss, is the plasmon at 16.33 eV.", "Up to 8 eV, the mean ε₂ of the transitions between bands has a local peak of 18 at 2.1 eV. For light polarised along c, the ε₂ of the transitions between bands is already over 1 at 0.3 eV, the lowest energy that is looked at, so no onset is given. A clear window, in which it stays under 1 just above the plasmon, is looked for only where the plasmon lies under 5 eV.", "At 633 nm, by axis, ε is 9.9 + 20i across c and 5.8 + 8.8i along c. Depending on the polarisation, it reflects 49% across c and 34% along c, a contrast of 15 points.", "Between 0.5 and 5 eV, a small sphere of it in water absorbs with its most prominent peak at 1.24 eV, where its cross-section for each volume is 10 μm² per μm³ and ε is −2.6 + 5.8i for the polarisation that absorbs most. By 5 eV that cross-section has risen further, to 63. The sphere's plasmon needs ε₁ near −3.5 and a small ε₂.", "From 3.58 eV to 4.02 eV, ε₁ is negative for one polarisation and positive for another, and that is the widest of several such stretches. But to count as hyperbolic it has to be larger in size than ε₂ in both, and no such range is 0.05 eV wide. Within that stretch it comes nearest at 3.76 eV, where ε is 0.77 + 9.9i across c and −0.83 + 11i along c."]}, "run_times": {"this_property": ["r²SCAN single point with independent-particle optics (13 atoms, 324 k-points, 162-point k-mesh for the optics, 179 bands, k·p interpolation between the k-points): 3.2 min on 4 vCPUs (Intel Xeon)."]}}